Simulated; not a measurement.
{"formula": "CsBiZn2Br8", "space_group": "R-3", "property": "refractive index and optical absorption", "method": {"name": "r²SCAN with spin–orbit coupling, by independent particles, with the shift that would give HSE06's gap without the coupling, and without excitons, local fields or phonons", "program": "dft", "known_error": "In our tests it missed 15 measured gaps of compounds of Tl, Pb or Bi by 0.4 eV on average, mostly too low, and eight refractive indices were 4% too high."}, "notes": ["Each transition is smeared by 0.1 eV, which limits how well an onset is placed.", "The remaining notes are on the crystal's structure and ground state.", "Without spin–orbit coupling, the gap in r²SCAN+rVV10 of a compound of Pb, Bi or Po can be far wider than the real one, as it is in PbTe and Bi₂Te₃.", "With spin–orbit coupling a gap in r²SCAN+rVV10 is usually too narrow, so it needn't be nearer the real one than the gap without."], "values": {"refractive_index_at_long_wavelengths": 2.07, "electronic_permittivity": 4.27, "refractive_index_at_589_nm": 2.2, "refractive_index_at_589_nm_by_polarisation": {"across c": 2.19, "along c": 2.21}, "birefringence_at_long_wavelengths": 0.011, "birefringence_at_589_nm": 0.02, "abbe_number": null, "onset_of_direct_absorption_at_1_per_μm_eV": 2.73, "onset_above_band_gap_eV": 0.08, "onset_of_direct_absorption_at_10_per_μm_eV": 3.26, "direct_absorption_at_589_nm_per_μm": 0, "efficiency_of_an_ideal_solar_cell_0.5_μm_thick_by_direct_absorption_percent": 8.4}, "structure": {"cell": {"a": 6.765, "c": 29.25}, "sites": [["Cs", "3a", 0, 0, 0], ["Bi", "3b", 0, 0, 0.5], ["Zn", "6c", 0, 0, 0.2525], ["Br", "6c", 0, 0, 0.3319], ["Br", "18f", 0.0064, 0.3189, 0.8897]], "relaxed_in": "r²SCAN+rVV10", "starting_structure": "a calculated one from the Alexandria database"}, "ground_state": {"method": "r²SCAN+rVV10", "program": "dft", "energy_above_hull_meV_per_atom": 27, "magnetic_order": "none"}, "notes_on_the_results": {"notes": ["Every transition is moved up by 0.61 eV, which without the coupling would make the least direct gap 3.70 eV, as in HSE06. The coupling narrows r²SCAN's least direct gap by 1.05 eV, to 2.05 eV, which the shift makes 2.66 eV. It narrows r²SCAN's band gap by 0.97 eV, and the same change turns the 3.62 eV in HSE06 into 2.65 eV.", "Up to 10 eV, the mean ε₂, smoothed by 0.1 eV, has peaks of 3.7 at 3.5 eV, 4.1 at 5.1 eV and 4.4 at 9.5 eV.", "The mean index rises by 0.1576 from 656 to 486 nm, for an Abbe number of 7.6, which doesn't count, since the crystal absorbs at or near those wavelengths.", "Sunlight (AM1.5G) offers 4.5 mA/cm² above the band gap of 2.65 eV, of which a film 500 nm thick on a mirror, with no reflection at its front, absorbs 3.9. With only the radiative loss of a perfect absorber with that gap, a film's efficiency would be 8.4%.", "Without the coupling, by the same functional and shift, absorption would reach 1 per μm at 3.76 eV, which is 0.14 eV above its band gap of 3.62 eV; the index at 589 nm would be 2.11; the Abbe number would be 15.9; a film's efficiency would be 0.4%."]}, "run_times": {"this_property": ["r²SCAN single point, 2 runs (12 atoms): 8 s (32 k-points) and 11 s (108 k-points) on 4 vCPUs (Intel Xeon).", "r²SCAN single point with band energies (12 atoms, 32 k-points, bands at 52 k-points): 11 s on 16 vCPUs (Intel Xeon).", "r²SCAN single point with band energies, 2 runs (12 atoms, 32 k-points): 11 s (bands at 15 k-points) and 12 s (bands at 18 k-points) on 4 vCPUs (Intel Xeon).", "HSE06 single point with band energies (12 atoms, 32 k-points, bands at 2 k-points): 47 s on 16 vCPUs (Intel Xeon).", "r²SCAN+SOC single point with band energies (12 atoms, 32 k-points, with a search for the band edges over many further k-points): 10 s on 16 vCPUs (Intel Xeon).", "r²SCAN+SOC single point with independent-particle optics (12 atoms, 49 k-points, 1,323-point k-mesh for the optics, 238 bands): 9.4 min on 16 vCPUs (Intel Xeon).", "r²SCAN single point with independent-particle optics (12 atoms, 49 k-points, 1,323-point k-mesh for the optics, 119 bands): 71 s on 16 vCPUs (AMD EPYC).", "r²SCAN single point with independent-particle optics (12 atoms, 49 k-points, 119 bands, k·p interpolation between the k-points): 43 s on 4 vCPUs (Intel Xeon).", "Together these used 3.2 vCPU-hours."]}}